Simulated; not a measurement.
{"step": "SiH2F2* → SiHF2* + H*", "face": "IrSi(011)", "about": "Part of a network of reactions for the thermal atomic layer deposition of IrSi on itself. The slab was cut from the crystal at rev-vdW-DF2's lattice (a = 5.556, b = 3.295, c = 6.265 Å), and is 7.4 Å thick, with its lowest 50% of atoms held and Si outermost. In rev-vdW-DF2 it had the lowest surface energy, by only 1 to 3%, of 38 endings of 9 low-index faces that aren't polar, each in its smallest cell, at chemical potentials midway between those of the film's equilibria with its two neighbouring solids. In rev-vdW-DF2's tests of this slab with Cl, CO and an adatom, a finer k-mesh than the energies' moved an energy of adsorption by up to 0.03 eV (1.6%), and more held layers by 0.07 eV (4.1%), where the percentages are of those energies' mean size.", "method": "Plane-wave PAW DFT in our DFT code. rev-vdW-DF2 made the structures and vibrations, from starts that learned potentials proposed, and r²SCAN+rVV10, optB88-vdW and RPBE are single points on those structures. optB88-vdW is close kin to rev-vdW-DF2, so their agreement shows little, and RPBE has no dispersion, so it binds large fragments too weakly. A star marks what is adsorbed. Each fragment is alone in its cell on a clean face, where a film that grows is crowded and rough. Energies are electronic, with no zero-point energy unless they say so. The slab is Ir48Si48, with its lowest 48 atoms held, in a cell of 1.57 nm² by 25 Å, with a dipole correction. Its k-mesh is 2×2 shifted for structures and 2×2 shifted for energies, which are extrapolated from a Gaussian smearing of 0.2 eV. Each energy had a search for lower electronic states. rev-vdW-DF2's also tested for a magnet, and the other methods have spin only where it found one. Wavenumbers are with the slab held still, so by the reduced mass the stretch of a bond to one of its atoms is too low, by up to about half where that atom is much the lighter. Reactants and products are each at their lowest found, and apart, from runs that aren't among those timed here. For a metal complex that any cycle doses, a whole silane, H2, O2, O3 and N2O, that is only among the forms in which it lands from the gas. Free molecules and solids were relaxed in rev-vdW-DF2 too, in cells and meshes of their own, and each method has one cutoff for them and the slab. Atoms count as bonded within 1.22 times the sum of their covalent radii plus 0.1 Å, and hollows of different stacking aren't told apart.", "search": "The learned potential PET-MAD began 18 scans and 40 guesses with the bonds half made, and refined the lowest, which it also tried at 24 other places. Another learned potential climbed from 32 copies of the lowest tops. DFT tried 4 of the lowest paths, and a lower one may exist. Moves between sites and conformers are taken to be faster than the step. One calculator jumped between all these structures, which is the likely cause of any warning on its trajectory's energy.", "known_errors": ["Against 15 barriers of small molecules on Ru, Rh, Ir and NiAl, derived from measurements (three are those of functionals that match molecular beams, one of them RPBE), the mean absolute error was 0.41 eV (46% of the mean size) in rev-vdW-DF2, 0.50 (55%) in r²SCAN+rVV10, 0.35 (39%) in optB88-vdW and 0.16 (18%) in RPBE. On average rev-vdW-DF2 put the 7 from the gas 0.56 eV (77%) too low, the 5 splittings on the surface 0.29 eV (31%) too low and the 3 recombinations 0.28 eV (22%) too high. In rev-vdW-DF2, 29 differences between them of over 0.2 eV (0.87 on average) were 58% off, and 86% had the right sign. So rev-vdW-DF2 missed our pass mark (0.2 eV and 25%, with differences under 50% off and 85% right in sign). RPBE met it. Trends between faces are barely tested. No measured case had a halogen, a precursor or a large ligand, or was on Mo or a silicide.", "A random 162 steps were searched again on PET-MAD alone, about three times as hard and from another seed. In rev-vdW-DF2 its top was over 0.1 eV lower (about 14% of a typical barrier) in 24, and that much higher in 11. Only 10 of the lower ones were converged saddles that lead to the products, and those were at most 0.5 eV lower.", "As a test of the program alone, VASP made r²SCAN+rVV10 single points on the same structures for 1099 steps of smaller fragments without spin. Its barriers differed from our DFT code's by a mean 0.004 eV (0.6% of their mean size), and by at most 0.03."], "outcome": "On the lowest proposed path DFT couldn't converge this step's saddle, so the barrier is only an estimate, which may be too high or too low. The top is no stationary point: DFT relaxed it with its reacting coordinates held where PET-MAD's path was highest, and with springs on any other bond within the adsorbate that was about to part. Its distances from the slab were held too, as a first relaxation slid away from that point or was otherwise unsound. ", "reaction_energy_eV": {"rev-vdW-DF2": -1.6, "r²SCAN+rVV10": -2.01, "optB88-vdW": -1.35, "RPBE": -1.33, "range": "0.68 eV, 43% of their mean size (0.66 eV without RPBE)", "signs": "agree"}, "in_rev-vdW-DF2": {"apart": {"SiH2F2*": "no bond to the slab", "SiHF2*": "Si to 2 Ir; H to 1 Ir", "H*": "H to 1 Ir"}, "at_the_top": {"bonds_to_the_slab_Å": "none, and the nearest contact is 2.02 Å", "own_bonds_Å": {"F1–Si2": 1.64, "Si2–H3": 1.47, "Si2–H4": 1.5, "Si2–F5": 1.59}, "bader_charge_e": -0.05, "bader_charges_e": {"F1": -0.87, "Si2": 2.93, "H3": -0.64, "H4": -0.63, "F5": -0.84}, "work_function_eV": {"clean": 4.95, "with_it": 4.97}, "largest_move_of_a_slab_atom_Å": 0.11, "wavenumbers_cm-1": "23i 28 50 68 103 164 309 589 727 752 788 864 880 2007 2246", "structure_Å": "F1 0.00 0.00 2.21; Si2 1.62 0.17 2.34; H3 1.99 1.60 2.40; H4 2.30 -0.72 1.35; F5 1.96 -0.51 3.74"}}, "notes": ["SiH2F2* is taken as it lands from the gas, with no full bond from its Si to the slab. A form with one may be much lower, and may be the one in which it lands on another face.", "Another path has a saddle in rev-vdW-DF2, at +0.90 eV from this top.", "Past the top further bonds part, to give SiHF* + F* + H*, so the path doesn't end at the equation's products, and any backward rate follows only from detailed balance.", "In RPBE the reactant lies above the free molecule at this structure, so that method's rates here mean little."], "run_times": ["a search for a fragment's poses with the learned potential PET-MAD (101 atoms): 701 s on 16 vCPUs (Intel Xeon).", "a search for a step's saddles with the learned potential PET-MAD (101 atoms): 2,933 s on 16 vCPUs (Intel Xeon).", "rev-vdW-DF2 search for a saddle and its ends in our DFT code, with the learned potential PET-MAD choosing the steps, 3 runs (101 atoms): 183 to 4,711 s each on 16 vCPUs (AMD EPYC).", "rev-vdW-DF2 relaxation of a slab in our DFT code (96 atoms): 55 s on 16 vCPUs (AMD EPYC).", "rev-vdW-DF2 single point on a slab in our DFT code, with a search for lower electronic states, 3 runs (96 to 101 atoms): 29 to 479 s each on 16 vCPUs (AMD EPYC).", "r²SCAN+rVV10 single point on a slab in our DFT code, with a search for lower electronic states, 2 runs (96 to 101 atoms): 116 to 175 s each on 16 vCPUs (AMD EPYC).", "optB88-vdW single point on a slab in our DFT code, with a search for lower electronic states, 2 runs (96 to 101 atoms): 31 to 44 s each on 16 vCPUs (AMD EPYC).", "RPBE single point on a slab in our DFT code, with a search for lower electronic states, 2 runs (96 to 101 atoms): 21 to 48 s each on 16 vCPUs (AMD EPYC, Intel Xeon).", "searches for saddles and their ends with a learned potential, and not DFT (101 atoms): 7 s on one shared H100.", "rev-vdW-DF2 relaxation of a held top in our DFT code, with the learned potential PET-MAD choosing the steps, 2 runs (101 atoms): 106 to 108 s each on 16 vCPUs (AMD EPYC).", "rev-vdW-DF2 force constants of an adsorbate by finite differences in our DFT code (101 atoms): 517 s on 16 vCPUs (AMD EPYC)."]}